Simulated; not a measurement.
{"material": "amorphous SiO₂/largely crystalline HfO₂ with an oxide layer of 50% Nb and 50% Y", "family": "dipole layers between amorphous silica and largely crystalline hafnia", "design": {"dopant": "Nb", "codopant": "Y", "share": 50}, "added_cations_1e14_per_cm2": {"Nb": 3.63, "Y": 3.63}, "method": "Learned potentials made this structure. NEP89 quenched the two films, and PET-MAD relaxed them, and then, with every mass set to 25 u, melted the middle of the stack at 5000 K, held it at 3200 K for 4.5 ps, cooled it to 1400 K in 9 ps and then to 100 K, and relaxed it. r²SCAN at 500 eV (PAW, Γ point, dipole correction) then relaxed it for up to 12 steps, towards 0.12 eV/Å. Atoms tagged 0 stayed where the potentials put them, and those tagged 2 moved as one body. The undoped stacks' and crystalline oxides' values were calculated beforehand in the DFT code, with the same PAW files. A threshold shift is the vacuum step of a blank, which is the same stack with a layer of HfO₂, less this stack's.", "check_against_measurements": "This method missed its check: for six elements, differences between mean shifts were 0.32 V off, where 0.25 was allowed and predicting no change gives 0.44. That supports a large change's direction, and not its size. The other quantities are unchecked. No measured shift was compared for Nb. Measured with Y alone, in other stacks: −0.14 V for 0.1 nm of its oxide, and −0.22 V for 0.7 nm (Zheng et al., IEEE Transactions on Electron Devices, 2022).", "limits": "There is no silicon channel, gate metal or fixed charge, and the layer was put at the interface by hand. The potentials have no explicit long-range electrostatics. PET-MAD's energies favour large dipoles more than r²SCAN's do, so it probably exaggerates differences between layers. The slab's free faces can set its gap. The melt's height is fixed by an assumed volume for each oxide, which the added thickness mostly repeats.", "note": "This is one small glass. Its step scatters from glass to glass by 0.6 to 1.2 V, depending on the layer, so only the mean of many is a prediction. A state's shares are as the DFT code divides it among the atoms, and another division would give other shares.", "zero_of_the_shifts": "The blank only adds HfO₂ to HfO₂, which should shift nothing, yet its vacuum step lies 0.26 ± 0.05 V from that of the stack with no layer, for an unknown cause. So the zero of these shifts is unsure by about that much, and those from the blank were mostly more negative than the measured ones. This layer's mean shift is negative from the blank and positive from the stack with no layer, so the calculation doesn't show which way it moves a threshold.", "threshold_shift_of_all_cells_V": {"mean": -0.158, "standard_error": 0.061, "cells": 126, "mean_from_the_stack_with_no_layer": 0.104}, "r2SCAN": {"vacuum_step_hafnia_less_silica_eV": -2.191, "slab_gap_eV": 3.525, "highest_filled_state_shares": {"O": 0.95, "Si": 0.03, "Hf": 0.0, "Y": 0.02, "Nb": 0.0}, "lowest_empty_state_shares": {"O": 0.29, "Si": 0.0, "Hf": 0.02, "Y": 0.01, "Nb": 0.67}, "threshold_shift_V": 0.852, "largest_force_left_eV_per_angstrom": 0.116, "dopants": {"Nb": {"effective_coordination_number": 4.65, "oxygen_bond_angstrom": 1.927, "share_of_its_oxygens_on_Si": 0.26, "share_of_its_oxygens_on_Hf": 0.32}, "Y": {"effective_coordination_number": 5.18, "oxygen_bond_angstrom": 2.231, "share_of_its_oxygens_on_Si": 0.52, "share_of_its_oxygens_on_Hf": 0.22}}, "Si_O_Si_bridges": 42, "oxygens_on_one_Si": 12, "O_O_bonds": 0}, "structure_from_the_learned_potentials": {"cell_angstrom": [10.5, 10.5, 30.0], "elements": "O Si O O O O Si O O O Si O O O Si O O Si O Si O Si O O O Si O Si Si O Si Si O O O O Si O O O O O Si O O O O O Si Si Si Si O O O O O O O O Si O O Si Si Si O O Si O Si O Hf O O O Hf Hf Hf O O O Hf Hf O O O Hf Hf O O Hf O O O O Hf O O Hf Hf Hf O O O O O O Hf O Hf O O O O O Hf O Hf Hf O Hf O Hf O O O O O O Hf O Hf O O O O O Hf Hf O O O O O O O Y Nb O Nb O O O Y O O Nb O Y O Y O O Nb O O O", "tags": "101011110110010110111010100010111101110000100001001010100100000101101100222222211122122112121111122112221122211121212121212121212211221212111211111111111111111111111111", "positions_angstrom": [[4.341, 4.12, 15.343], [9.276, 6.598, 9.021], [1.103, 10.155, 10.196], [2.996, 5.014, 5.304], [4.104, 5.415, 12.411], [8.54, 8.365, 12.187], [10.342, 4.874, 12.785], [9.18, 5.99, 12.944], [1.563, 6.036, 7.035], [8.556, 6.344, 10.444], [0.013, 0.457, 11.086], [9.256, 2.443, 7.589], [2.486, 1.594, 9.029], [10.397, 10.289, 12.621], [8.118, 1.306, 7.478], [7.163, 2.039, 11.609], [2.901, 3.292, 13.347], [5.619, 5.34, 8.575], [5.285, 5.502, 17.284], [2.636, 0.274, 10.009], [3.284, 1.575, 15.29], [3.418, 9.474, 7.558], [8.56, 1.512, 16.722], [8.483, 7.932, 8.503], [5.259, 2.085, 13.668], [4.455, 5.193, 6.007], [5.246, 6.572, 5.645], [1.819, 4.564, 6.372], [3.921, 5.371, 16.392], [4.248, 5.209, 7.665], [3.96, 2.76, 14.423], [0.854, 3.424, 10.472], [4.547, 7.724, 11.246], [10.248, 4.332, 11.259], [0.328, 7.123, 8.968], [6.605, 6.527, 12.301], [9.335, 9.203, 13.304], [2.313, 4.016, 10.907], [0.644, 3.569, 8.876], [4.739, 2.2, 7.721], [10.146, 8.079, 6.594], [4.772, 8.794, 6.983], [8.194, 6.793, 11.939], [6.522, 4.073, 8.056], [7.016, 1.912, 6.444], [3.622, 9.763, 9.161], [6.17, 6.789, 8.103], [6.452, 10.186, 10.896], [5.922, 2.996, 6.965], [5.887, 7.631, 6.73], [7.434, 0.846, 10.474], [8.675, 8.676, 7.077], [0.589, 1.963, 11.132], [8.685, 10.321, 7.126], [9.016, 0.408, 10.551], [0.257, 4.085, 6.269], [2.465, 3.141, 6.893], [10.019, 3.752, 13.91], [2.119, 8.528, 7.412], [7.323, 1.287, 8.892], [10.026, 3.853, 7.722], [3.101, 0.407, 6.825], [5.366, 3.873, 5.705], [5.144, 6.29, 11.468], [0.922, 7.451, 7.474], [6.774, 2.543, 13.106], [7.914, 4.298, 15.91], [9.201, 5.213, 8.123], [2.706, 4.578, 12.384], [5.43, 5.36, 10.166], [3.167, 1.871, 7.573], [7.318, 8.254, 6.24], [9.769, 2.42, 23.166], [8.414, 9.424, 24.627], [3.163, 5.92, 24.636], [8.414, 5.919, 24.628], [9.782, 5.918, 23.159], [7.112, 4.167, 24.265], [9.782, 9.421, 23.158], [9.559, 5.923, 21.166], [1.938, 7.83, 18.601], [6.707, 0.911, 19.58], [1.867, 7.669, 24.266], [7.119, 7.67, 24.258], [1.873, 5.828, 20.116], [8.355, 0.684, 22.676], [5.964, 2.422, 24.694], [3.639, 0.738, 17.104], [8.572, 7.634, 20.578], [3.106, 4.162, 22.685], [6.77, 3.852, 19.53], [1.859, 0.672, 24.273], [3.156, 8.862, 13.811], [4.346, 9.385, 20.993], [4.102, 4.051, 19.117], [7.305, 6.225, 19.912], [5.522, 9.512, 19.303], [0.711, 2.42, 24.696], [5.634, 4.167, 22.881], [5.422, 2.421, 19.185], [2.815, 4.136, 20.64], [4.529, 5.92, 23.164], [0.386, 4.167, 22.883], [5.974, 5.925, 24.686], [1.828, 9.546, 20.426], [10.376, 8.354, 14.263], [3.118, 7.672, 22.682], [5.633, 0.674, 22.882], [4.517, 2.421, 23.173], [5.181, 9.738, 17.145], [2.763, 0.829, 20.663], [0.255, 1.194, 15.269], [5.975, 9.418, 24.688], [7.746, 1.899, 14.284], [5.644, 7.671, 22.87], [9.156, 2.443, 20.926], [7.112, 0.673, 24.265], [4.325, 2.359, 21.051], [4.529, 9.422, 23.166], [0.47, 9.257, 18.892], [3.155, 2.423, 24.654], [3.018, 7.654, 20.371], [8.356, 4.161, 22.677], [8.665, 4.343, 20.289], [0.722, 5.923, 24.69], [9.798, 0.516, 18.94], [3.163, 9.423, 24.638], [1.725, 2.484, 20.536], [0.385, 0.674, 22.882], [3.104, 0.684, 22.687], [5.5, 5.653, 19.288], [4.308, 5.888, 21.009], [1.861, 4.167, 24.272], [8.406, 2.422, 24.645], [0.177, 9.633, 16.854], [0.396, 7.67, 22.873], [4.308, 6.683, 15.372], [8.369, 7.672, 22.672], [8.484, 0.579, 20.473], [0.784, 6.055, 18.185], [9.919, 7.606, 19.094], [0.721, 9.417, 24.689], [5.604, 9.487, 14.427], [9.648, 9.443, 21.021], [9.979, 4.702, 18.906], [4.695, 7.618, 19.135], [1.396, 5.391, 12.957], [1.333, 9.961, 14.687], [4.22, 8.62, 15.28], [10.193, 6.781, 16.658], [9.05, 8.11, 15.951], [1.793, 1.003, 17.981], [7.226, 9.096, 20.196], [7.968, 9.075, 17.088], [6.448, 5.463, 14.774], [3.271, 0.46, 11.457], [8.418, 9.74, 14.516], [0.022, 1.284, 17.137], [2.845, 9.521, 16.247], [4.814, 9.639, 12.087], [10.441, 3.157, 16.787], [6.995, 0.224, 15.905], [6.82, 4.116, 13.227], [5.252, 1.971, 17.246], [9.056, 3.032, 15.4], [4.102, 0.632, 19.142], [2.473, 5.424, 17.052], [7.738, 7.116, 15.166]]}, "structure_after_r2SCAN": {"cell_angstrom": [10.5, 10.5, 30.0], "elements": "O Si O O O O Si O O O Si O O O Si O O Si O Si O Si O O O Si O Si Si O Si Si O O O O Si O O O O O Si O O O O O Si Si Si Si O O O O O O O O Si O O Si Si Si O O Si O Si O Hf O O O Hf Hf Hf O O O Hf Hf O O O Hf Hf O O Hf O O O O Hf O O Hf Hf Hf O O O O O O Hf O Hf O O O O O Hf O Hf Hf O Hf O Hf O O O O O O Hf O Hf O O O O O Hf Hf O O O O O O O Y Nb O Nb O O O Y O O Nb O Y O Y O O Nb O O O", "tags": "101011110110010110111010100010111101110000100001001010100100000101101100222222211122122112121111122112221122211121212121212121212211221212111211111111111111111111111111", "positions_angstrom": [[4.75, 4.012, 15.115], [9.276, 6.598, 9.021], [1.146, 10.099, 10.092], [2.996, 5.014, 5.304], [4.146, 5.398, 12.348], [8.6, 8.293, 12.186], [10.432, 4.837, 12.726], [9.225, 5.906, 12.934], [1.563, 6.036, 7.035], [8.57, 6.304, 10.434], [0.069, 0.384, 10.994], [9.256, 2.443, 7.589], [2.486, 1.594, 9.029], [10.518, 10.162, 12.496], [8.118, 1.306, 7.478], [7.438, 1.944, 11.546], [3.058, 3.246, 13.286], [5.619, 5.34, 8.575], [5.812, 5.374, 16.943], [2.643, 0.273, 9.993], [3.64, 1.541, 15.174], [3.418, 9.474, 7.558], [9.078, 1.284, 16.473], [8.483, 7.932, 8.503], [5.476, 2.037, 13.408], [4.455, 5.193, 6.007], [5.246, 6.572, 5.645], [1.819, 4.564, 6.372], [4.393, 5.273, 16.119], [4.248, 5.209, 7.665], [4.232, 2.701, 14.232], [0.89, 3.374, 10.447], [4.671, 7.654, 11.065], [10.302, 4.315, 11.208], [0.328, 7.123, 8.968], [6.656, 6.472, 12.319], [9.551, 9.046, 13.236], [2.359, 3.94, 10.874], [0.644, 3.569, 8.876], [4.739, 2.2, 7.721], [10.146, 8.079, 6.594], [4.772, 8.794, 6.983], [8.239, 6.733, 11.931], [6.522, 4.073, 8.056], [7.016, 1.912, 6.444], [3.622, 9.763, 9.161], [6.17, 6.789, 8.103], [6.586, 10.099, 10.804], [5.922, 2.996, 6.965], [5.887, 7.631, 6.73], [7.56, 0.766, 10.41], [8.675, 8.676, 7.077], [0.595, 1.909, 11.088], [8.685, 10.321, 7.126], [9.112, 0.27, 10.389], [0.257, 4.085, 6.269], [2.465, 3.141, 6.893], [10.198, 3.636, 13.783], [2.119, 8.528, 7.412], [7.323, 1.287, 8.892], [10.026, 3.853, 7.722], [3.101, 0.407, 6.825], [5.366, 3.873, 5.705], [5.214, 6.237, 11.434], [0.922, 7.451, 7.474], [7.029, 2.464, 13.015], [8.294, 4.182, 15.945], [9.201, 5.213, 8.123], [2.783, 4.524, 12.332], [5.516, 5.271, 10.168], [3.167, 1.871, 7.573], [7.318, 8.254, 6.24], [10.457, 2.261, 22.796], [9.102, 9.265, 24.257], [3.851, 5.76, 24.267], [9.102, 5.76, 24.258], [10.47, 5.76, 22.79], [7.8, 4.008, 23.896], [10.47, 9.262, 22.788], [10.185, 5.776, 20.803], [2.552, 7.754, 18.299], [7.35, 0.733, 19.128], [2.555, 7.51, 23.897], [7.807, 7.511, 23.888], [2.531, 5.713, 19.808], [9.043, 0.525, 22.307], [6.652, 2.263, 24.325], [4.078, 0.519, 16.818], [9.186, 7.479, 20.22], [3.794, 4.003, 22.316], [7.394, 3.683, 19.158], [2.547, 0.513, 23.904], [3.549, 8.631, 13.567], [5.044, 9.242, 20.622], [4.728, 3.869, 18.722], [7.969, 6.078, 19.479], [6.225, 9.335, 18.933], [1.399, 2.261, 24.326], [6.322, 4.008, 22.512], [6.047, 2.248, 18.78], [3.472, 4.004, 20.269], [5.217, 5.761, 22.794], [1.074, 4.008, 22.514], [6.662, 5.766, 24.316], [2.503, 9.383, 20.21], [10.63, 8.133, 14.058], [3.806, 7.513, 22.312], [6.321, 0.515, 22.512], [5.205, 2.262, 22.803], [5.57, 9.494, 16.782], [3.435, 0.68, 20.312], [0.856, 0.962, 15.002], [6.663, 9.259, 24.318], [7.971, 1.802, 14.212], [6.332, 7.512, 22.5], [9.769, 2.284, 20.571], [7.8, 0.514, 23.895], [5.012, 2.195, 20.677], [5.217, 9.262, 22.796], [1.111, 9.21, 18.696], [3.843, 2.264, 24.285], [3.677, 7.523, 20.01], [9.044, 4.002, 22.308], [9.291, 4.179, 19.939], [1.41, 5.764, 24.321], [10.332, 0.371, 18.63], [3.851, 9.264, 24.268], [2.402, 2.342, 20.196], [1.073, 0.515, 22.513], [3.792, 0.524, 22.317], [6.149, 5.485, 18.929], [4.996, 5.692, 20.644], [2.549, 4.008, 23.903], [9.094, 2.263, 24.276], [0.549, 9.418, 16.59], [1.084, 7.512, 22.504], [4.779, 6.572, 15.117], [9.057, 7.513, 22.303], [9.066, 0.409, 20.139], [1.31, 5.992, 17.885], [10.546, 7.521, 18.767], [1.409, 9.258, 24.319], [5.95, 9.486, 14.128], [10.329, 9.293, 20.642], [10.621, 4.54, 18.586], [5.363, 7.451, 18.796], [1.48, 5.347, 12.912], [1.692, 9.624, 14.35], [4.687, 8.505, 15.018], [10.622, 6.622, 16.405], [9.444, 8.059, 15.97], [2.269, 0.614, 17.821], [7.83, 8.984, 20.051], [8.272, 8.96, 17.146], [6.924, 5.401, 14.698], [3.242, 0.415, 11.463], [8.812, 9.627, 14.541], [0.533, 1.09, 16.808], [3.244, 9.388, 15.921], [4.891, 9.585, 11.863], [10.908, 2.957, 16.514], [7.325, 0.146, 15.745], [7.162, 4.028, 13.146], [5.84, 1.694, 16.862], [9.351, 2.916, 15.31], [4.744, 0.459, 18.79], [2.966, 5.325, 16.802], [8.089, 7.108, 15.182]]}, "run_times": ["melt and quench of 2 cells with the learned potential PET-MAD, 64 runs (168 atoms): 2,430 to 6,181 s each on 4 vCPUs (AMD EPYC, Intel Xeon).", "r²SCAN relaxation, 128 runs (168 atoms): 105 to 1,023 s each on 16 vCPUs (AMD EPYC, Intel Xeon).", "HSE06 single point, 4 runs (168 atoms): 433 to 1,474 s each on 16 vCPUs (AMD EPYC, Intel Xeon)."]}